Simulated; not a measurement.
{"layers_of": "SiH3", "formula": "SiH3", "series": "Only the coverage changes.", "face": "Cu(111)", "about": "Part of a network of reactions for the thermal atomic layer deposition of Cu on itself. The slab was cut from the crystal at rev-vdW-DF2's lattice (a = 3.608 Å), and is 6.2 Å thick, with its lowest 50% of atoms held. In rev-vdW-DF2's tests of this slab with Cl, CO and an adatom, a finer k-mesh than the energies' moved an energy of adsorption by up to 0.02 eV (1.4%), a wider cell (where the site was the same) by 0.03 eV (2.2%), and more held layers by 0.04 eV (3.0%), where the percentages are of those energies' mean size.", "method": "Plane-wave PAW DFT in our DFT code. rev-vdW-DF2 made the structures and vibrations, from starts that learned potentials proposed, and r²SCAN+rVV10, optB88-vdW and RPBE are single points on those structures. optB88-vdW is close kin to rev-vdW-DF2, so their agreement shows little. RPBE has no dispersion, so it binds large fragments too weakly, to the slab and to each other. A star marks what is adsorbed. Energies are electronic, with no zero-point energy unless they say so. PET-MAD ran with D3 dispersion. The slab is Cu64, with its lowest 32 atoms held, in a cell of 0.90 nm² by 22.5 Å, with a dipole correction. Its k-mesh is 2×2 shifted for structures and 4×4 shifted for energies, which are extrapolated from a Gaussian smearing of 0.2 eV. Each energy had a search for lower electronic states. rev-vdW-DF2's also tested for a magnet, and the other methods have spin only where it found one. Each layer is the lowest that was found with every copy whole and touching the slab, and with no atom of the slab over about 1.8 Å from its site. It has to repeat with the cell, so an order that doesn't fit is missed. Copies may not come within bonding distance, of about 1.25 single bonds, except by metal, Si or B atoms, or as bare P. Nothing here tests a layer against breaking up, or against a compound of the film.", "known_errors": ["Against 9 binding energies of H, O and small molecules on Ru, Rh and Ir, derived from measurements, the mean absolute error was 0.33 eV (29% of the mean size) in rev-vdW-DF2, 0.49 (43%) in r²SCAN+rVV10, 0.33 (29%) in optB88-vdW and 0.29 (25%) in RPBE. In rev-vdW-DF2, all of them were too strong. RPBE's error is mostly that of NH₃ and two alkanes, which it binds too weakly or not at all. In rev-vdW-DF2, 7 differences between them of over 0.2 eV (0.61 on average) were 25% off, and 100% had the right sign. So rev-vdW-DF2 missed our pass mark (0.2 eV and 25%, with differences under 50% off and 85% right in sign). Trends between faces are barely tested. No measured case had a halogen, a precursor or a large ligand, or was on Mo or a compound.", "Against the 7 densest layers seen in vacuum on Ru and Rh, the mean absolute error was 0.10 of a layer (17% of the mean size) in rev-vdW-DF2, 0.14 (23%) in r²SCAN+rVV10, 0.10 (17%) in optB88-vdW and 0.08 (14%) in RPBE. Ours end where one more molecule binds by under 30 kT, partly at assumed temperatures, and Cl's and Br's were 56% and 31% too dense in rev-vdW-DF2, though slow sticking may limit the measured ones. Against 2 measured falls of binding with coverage on Ru, the mean absolute error was 0.18 eV (41% of the mean size) in rev-vdW-DF2, 0.15 (34%) in r²SCAN+rVV10, 0.18 (40%) in optB88-vdW and 0.07 (16%) in RPBE. So rev-vdW-DF2 met our pass mark (20% in the layers, and 0.2 eV and 50% in the falls). No measured case was of a large ligand, or on Mo or a compound.", "For 42 random fragments and faces, a search twice as long from another seed differed by 0.010 eV a copy on average over 216 counts (4% of their mean change with coverage), and 0.24 at worst, where no atom of the slab had moved by over 0.8 Å. Where one had, it was 0.037 eV a copy on average over 69 counts (11% of their mean change with coverage), and 0.23 at worst.", "In 54 random cases with no spin in the narrower cells, VASP's r²SCAN+rVV10 gave the changes in a copy's mean energy with coverage within 0.011 eV of this program's on average (2.4% of their mean size), and 0.05 eV at worst."], "search": "At each count the learned potential PET-MAD began 64 to 96 relaxations, of ordered and random arrangements and of changes to the lowest. Another learned potential also ranked the lowest, with short anneals. DFT relaxed up to 5 of each count, and a lower one may exist.", "reaction": "SiH4(g) → SiH3* + 0.5 H2(g)", "how_to_read": "A further copy's energy is the mean for those added since the row before. Structures have z from the clean slab's highest atom, and leave out H. Distances between copies leave out H. Only the last listed copy vibrates, with everything else still, and it needn't be a typical one.", "clean_face_in_rev-vdW-DF2": {"sides_Å": [[10.2, 0.0], [-5.1, 8.84]], "repeats_of_its_smallest_cell": 16, "work_function_eV": 5.02, "highest_atoms_Å": "Cu -0.03 1.49 -2.06; Cu -1.30 3.70 -2.06; Cu -2.58 5.91 -2.06; Cu -3.85 8.12 -2.06; Cu 2.52 1.49 -2.06; Cu 1.25 3.70 -2.06; Cu -0.03 5.91 -2.06; Cu -1.30 8.12 -2.06; Cu 5.08 1.49 -2.06; Cu 3.80 3.70 -2.06; Cu 2.52 5.91 -2.06; Cu 1.25 8.12 -2.06; Cu 7.63 1.49 -2.06; Cu 6.35 3.70 -2.06; Cu 5.07 5.91 -2.06; Cu 3.80 8.12 -2.06; Cu 1.24 0.75 0.00; Cu -0.03 2.96 0.00; Cu -1.31 5.17 0.00; Cu -2.58 7.38 0.00; Cu 3.80 0.75 0.00; Cu 2.52 2.96 0.00; Cu 1.24 5.17 0.00; Cu -0.03 7.38 0.00; Cu 6.35 0.75 0.00; Cu 5.07 2.96 0.00; Cu 3.80 5.17 0.00; Cu 2.52 7.38 0.00; Cu 8.90 0.75 0.00; Cu 7.62 2.96 0.00; Cu 6.35 5.17 0.00; Cu 5.07 7.38 0.00"}, "layers": [{"copies": 1, "per_nm²": 1.1, "each_further_copy_eV": {"rev-vdW-DF2": -0.54, "r²SCAN+rVV10": -0.8, "optB88-vdW": -0.46, "RPBE": -0.03, "range": "0.77 eV, 168% of their mean size (0.34 eV without RPBE)", "signs": "too near zero to tell"}, "in_rev-vdW-DF2": {"copies_by_their_bonds": {"H to 1 Cu; Si to 3 Cu": 1}, "bonds_to_the_slab_Å": {"H–Cu": "1.81", "Si–Cu": "2.42 to 2.48"}, "mean_bader_charge_e": -0.01, "work_function_eV": 4.87, "largest_move_of_a_slab_atom_Å": 0.12, "the_last_copy's_wavenumbers_cm-1": "50 138 237 262 300 409 776 876 964 1679 2102 2111", "structure_Å": "Si 6.32 -0.68 1.99"}}, {"copies": 2, "per_nm²": 2.2, "each_further_copy_eV": {"rev-vdW-DF2": -0.57, "r²SCAN+rVV10": -0.8, "optB88-vdW": -0.5, "RPBE": -0.05, "range": "0.75 eV, 156% of their mean size (0.30 eV without RPBE)", "signs": "agree"}, "mean_of_all_copies_eV": {"rev-vdW-DF2": -0.55, "r²SCAN+rVV10": -0.8, "optB88-vdW": -0.48, "RPBE": -0.04}, "in_rev-vdW-DF2": {"copies_by_their_bonds": {"H to 1 Cu; Si to 3 Cu": 2}, "bonds_to_the_slab_Å": {"H–Cu": "1.82 to 1.83", "Si–Cu": "2.43 to 2.47"}, "to_the_nearest_other_copy_Å": "5.26", "mean_bader_charge_e": -0.02, "work_function_eV": 4.79, "largest_move_of_a_slab_atom_Å": 0.13, "the_last_copy's_wavenumbers_cm-1": "61 136 237 280 306 401 783 870 944 1697 2096 2098", "structure_Å": "Si 1.27 6.70 2.00; Si 1.24 -0.75 1.99"}}, {"copies": 3, "per_nm²": 3.3, "each_further_copy_eV": {"rev-vdW-DF2": -0.61, "r²SCAN+rVV10": -0.77, "optB88-vdW": -0.6, "RPBE": -0.11, "range": "0.66 eV, 126% of their mean size (0.17 eV without RPBE)", "signs": "agree"}, "mean_of_all_copies_eV": {"rev-vdW-DF2": -0.57, "r²SCAN+rVV10": -0.79, "optB88-vdW": -0.52, "RPBE": -0.06}, "in_rev-vdW-DF2": {"copies_by_their_bonds": {"Si to 3 Cu": 2, "H to 1 Cu; Si to 3 Cu": 1}, "bonds_to_the_slab_Å": {"H–Cu": "1.85", "Si–Cu": "2.43 to 2.52"}, "to_the_nearest_other_copy_Å": "4.44 to 4.45", "mean_bader_charge_e": -0.01, "work_function_eV": 4.9, "largest_move_of_a_slab_atom_Å": 0.13, "the_last_copy_is_bonded": "Si to 3 Cu", "the_last_copy's_wavenumbers_cm-1": "93 101 208 223 241 274 777 876 879 2074 2080 2083", "structure_Å": "Si -0.10 10.32 1.99; Si -1.31 -0.70 2.09; Si -0.05 5.88 2.09"}}, {"copies": 4, "per_nm²": 4.4, "each_further_copy_eV": {"rev-vdW-DF2": -0.65, "r²SCAN+rVV10": -0.83, "optB88-vdW": -0.6, "RPBE": -0.02, "range": "0.81 eV, 154% of their mean size (0.23 eV without RPBE)", "signs": "too near zero to tell"}, "mean_of_all_copies_eV": {"rev-vdW-DF2": -0.59, "r²SCAN+rVV10": -0.8, "optB88-vdW": -0.54, "RPBE": -0.05}, "in_rev-vdW-DF2": {"copies_by_their_bonds": {"Si to 3 Cu": 4}, "bonds_to_the_slab_Å": {"Si–Cu": "2.44 to 2.52"}, "to_the_nearest_other_copy_Å": "4.37 to 4.44", "mean_bader_charge_e": -0.01, "work_function_eV": 4.91, "largest_move_of_a_slab_atom_Å": 0.12, "the_last_copy's_wavenumbers_cm-1": "95 104 209 225 264 278 776 879 881 2069 2075 2093", "structure_Å": "Si -0.05 8.87 2.09; Si 2.58 4.47 2.01; Si -3.83 6.67 2.01; Si -1.30 2.25 2.09"}}, {"copies": 5, "per_nm²": 5.5, "each_further_copy_eV": {"rev-vdW-DF2": -0.36, "r²SCAN+rVV10": -0.59, "optB88-vdW": -0.25, "RPBE": 0.43, "range": "1.02 eV, 250% of their mean size (0.34 eV without RPBE)", "signs": "differ, but only by RPBE's"}, "mean_of_all_copies_eV": {"rev-vdW-DF2": -0.55, "r²SCAN+rVV10": -0.76, "optB88-vdW": -0.48, "RPBE": 0.05}, "in_rev-vdW-DF2": {"copies_by_their_bonds": {"Si to 3 Cu": 3, "H to 1 Cu; Si to 3 Cu": 1, "H to 1 Cu; Si to 2 Cu": 1}, "bonds_to_the_slab_Å": {"H–Cu": "1.74 to 1.78", "Si–Cu": "2.36 to 2.65"}, "to_the_nearest_other_copy_Å": "2.91 to 3.87", "contacts_of_bonding_length_between_copies": {"Si–Si": 1}, "mean_bader_charge_e": 0.01, "work_function_eV": 4.9, "largest_move_of_a_slab_atom_Å": 0.2, "the_last_copy_is_bonded": "Si to 3 Cu", "the_last_copy's_wavenumbers_cm-1": "118 127 199 255 304 350 767 884 887 2069 2091 2105", "structure_Å": "Si 5.26 4.45 2.05; Si 5.05 8.83 2.07; Si 1.32 6.65 2.08; Si 4.47 1.65 2.08; Si -1.18 3.70 2.06"}}, {"copies": 6, "per_nm²": 6.7, "each_further_copy_eV": {"rev-vdW-DF2": 0.28, "r²SCAN+rVV10": 0.07, "optB88-vdW": 0.44, "RPBE": 1.17, "range": "1.10 eV, 224% of their mean size (0.37 eV without RPBE)", "signs": "agree"}, "mean_of_all_copies_eV": {"rev-vdW-DF2": -0.41, "r²SCAN+rVV10": -0.62, "optB88-vdW": -0.33, "RPBE": 0.23}, "in_rev-vdW-DF2": {"copies_by_their_bonds": {"H to 1 Cu; Si to 3 Cu": 3, "Si to 3 Cu": 2, "H to 1 Cu; Si to 2 Cu": 1}, "bonds_to_the_slab_Å": {"H–Cu": "1.74 to 1.80", "Si–Cu": "2.36 to 2.86"}, "to_the_nearest_other_copy_Å": "2.81 to 3.81", "contacts_of_bonding_length_between_copies": {"Si–Si": 2}, "mean_bader_charge_e": 0.01, "work_function_eV": 4.82, "largest_move_of_a_slab_atom_Å": 0.23, "the_last_copy_is_bonded": "Si to 3 Cu", "the_last_copy's_wavenumbers_cm-1": "121 140 209 293 328 395 773 884 888 2061 2079 2096", "structure_Å": "Si 6.54 2.69 2.08; Si -1.44 6.82 2.05; Si 5.02 6.09 2.05; Si 1.33 7.25 2.10; Si 3.68 2.37 2.08; Si 0.00 1.39 2.05"}}, {"copies": 7, "per_nm²": 7.8, "each_further_copy_eV": {"rev-vdW-DF2": 0.39, "r²SCAN+rVV10": 0.2, "optB88-vdW": 0.56, "RPBE": 1.28, "range": "1.08 eV, 178% of their mean size (0.36 eV without RPBE)", "signs": "agree"}, "mean_of_all_copies_eV": {"rev-vdW-DF2": -0.29, "r²SCAN+rVV10": -0.51, "optB88-vdW": -0.2, "RPBE": 0.38}, "in_rev-vdW-DF2": {"copies_by_their_bonds": {"H to 1 Cu; Si to 3 Cu": 3, "H to 1 Cu; Si to 2 Cu": 3, "Si to 3 Cu": 1}, "bonds_to_the_slab_Å": {"H–Cu": "1.77 to 1.81", "Si–Cu": "2.36 to 2.75"}, "to_the_nearest_other_copy_Å": "2.75 to 3.57", "contacts_of_bonding_length_between_copies": {"Si–Si": 3}, "mean_bader_charge_e": 0.02, "work_function_eV": 4.8, "largest_move_of_a_slab_atom_Å": 0.18, "the_last_copy_is_bonded": "H to 1 Cu; Si to 2 Cu", "the_last_copy's_wavenumbers_cm-1": "173 211 246 420 438 547 792 891 996 1684 2136 2189", "structure_Å": "Si 3.98 8.36 2.06; Si 5.17 1.21 2.07; Si 2.56 4.46 2.11; Si 5.68 6.19 2.11; Si 2.44 0.83 2.12; Si -1.59 3.73 2.06; Si -0.56 6.32 2.11"}}, {"copies": 8, "per_nm²": 8.9, "each_further_copy_eV": {"rev-vdW-DF2": 2.11, "r²SCAN+rVV10": 2.21, "optB88-vdW": 2.21, "RPBE": 2.99, "range": "0.88 eV, 37% of their mean size (0.10 eV without RPBE)", "signs": "agree"}, "mean_of_all_copies_eV": {"rev-vdW-DF2": 0.01, "r²SCAN+rVV10": -0.17, "optB88-vdW": 0.1, "RPBE": 0.71}, "in_rev-vdW-DF2": {"copies_by_their_bonds": {"H to 1 Cu; Si to 2 Cu": 3, "H to 1 Cu (×2); Si to 3 Cu": 2, "Si to 1 Cu": 2, "H to 1 Cu; Si to 3 Cu": 1}, "bonds_to_the_slab_Å": {"H–Cu": "1.68 to 1.82", "Si–Cu": "2.28 to 2.83"}, "to_the_nearest_other_copy_Å": "2.47 to 3.41", "contacts_of_bonding_length_between_copies": {"Si–Si": 2}, "mean_bader_charge_e": 0.0, "work_function_eV": 4.81, "largest_move_of_a_slab_atom_Å": 0.21, "the_last_copy_is_bonded": "H to 1 Cu (×2); Si to 3 Cu", "the_last_copy's_wavenumbers_cm-1": "174 217 280 473 520 605 799 1044 1087 1703 1763 2129", "structure_Å": "Si 5.09 1.62 2.04; Si 2.00 6.09 2.06; Si -3.93 7.49 2.12; Si 8.77 0.53 2.63; Si -1.41 7.32 2.25; Si 5.69 4.01 2.24; Si 2.16 2.84 2.29; Si -1.14 3.82 1.79"}}], "denser_layers": "With 9 copies PET-MAD's relaxations left no such layer: a copy broke up (30 starts); a copy rose out of contact with the slab (2 starts). DFT didn't try that count. So the last row is where the search ended, and a real layer may saturate before or after it.", "lower_structures": ["In rev-vdW-DF2, with 8 in the cell, a start in which a copy broke up ended 1.43 eV a cell lower, so that layer is at best metastable."], "whether_the_methods_agree_on_further_copies": {"margin_eV": 0.05, "on_each_member's_sign": {"agree": 4, "disagree": 1, "too_close_to_tell": 3}, "on_each_pair's_order": {"agree": 22, "disagree": 1, "too_close_to_tell": 5}}, "run_times": ["a search for a fragment's layers with the learned potential PET-MAD (104 atoms): 3,009 s on 16 vCPUs (AMD EPYC).", "anneals by molecular dynamics, and relaxations with a learned potential, and not DFT, 8 runs (68 to 96 atoms): 79 to 132 s each on one shared H100.", "relaxations with a learned potential, and not DFT, 8 runs (68 to 96 atoms): 1 to 3 s each on one shared H100.", "rev-vdW-DF2 relaxation of a slab in our DFT code, 35 runs (64 to 96 atoms): 27 to 338 s each on 16 vCPUs (AMD EPYC, Intel Xeon).", "rev-vdW-DF2 single point on a slab in our DFT code, with a search for lower electronic states, 10 runs (64 to 96 atoms): 61 to 1,046 s each on 16 vCPUs (AMD EPYC, Intel Xeon).", "r²SCAN+rVV10 single point on a slab in our DFT code, with a search for lower electronic states, 9 runs (64 to 96 atoms): 153 to 706 s each on 16 vCPUs (AMD EPYC, Intel Xeon).", "optB88-vdW single point on a slab in our DFT code, with a search for lower electronic states, 9 runs (64 to 96 atoms): 47 to 163 s each on 16 vCPUs (AMD EPYC, Intel Xeon).", "RPBE single point on a slab in our DFT code, with a search for lower electronic states, 9 runs (64 to 96 atoms): 33 to 131 s each on 16 vCPUs (AMD EPYC, Intel Xeon).", "rev-vdW-DF2 force constants of an adsorbate by finite differences in our DFT code, 8 runs (68 to 96 atoms): 207 to 758 s each on 16 vCPUs (AMD EPYC, Intel Xeon)."]}